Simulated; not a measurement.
{"material": "amorphous AlN", "defect": "interstitial Li", "method": "These results are calculated by density functional theory, in the hybrid HSE06 unless a key names another functional. The film is modelled by 6 periodic cells, with no surface, which were chosen from 12 for a low energy and a wide gap. First the learned potential PET-MAD-S 1.6 quenched them from the melt at about 100 K/ps, with springs to keep hot anions from pairing. r²SCAN then aged each by keeping whichever of over 100 local disturbances lowered it, and r²SCAN+rVV10 relaxed it to zero stress. Plain r²SCAN then relaxed its atoms once more. Each site is a random hollow of a cell. The film only relaxes about the defect, and isn't melted or annealed with it, so an impurity that was there during growth may be bonded otherwise. The search can move the defect by a bond or more, and to another place at each charge. Our plane-wave PAW DFT code relaxed each charge at fixed volume and spin, first in r²SCAN (500 eV) from distorted starts and from the neighbouring charges' structures, and then in HSE06 (450 eV) from the best of those, at the k-point (¼, ¼, ¼), with Γ too for the band edges. Spin–orbit coupling and zero-point motion are left out. Charged cells have Kumagai and Oba's correction, and vertical levels that of Gake et al., both in our own code, with the film's dielectric constants from perturbation theory in r²SCAN, at Γ in one to three of its cells.", "known_error": "In our tests, mostly on vacancies, H and main-group guests in oxides and nitrides, a site's thermodynamic level in HSE06 moved by 0.05 eV in VASP at the same structures (root mean square), by 0.2 in a cell four times as large, and by 0.2 with 60% more starts, which moved a mean of six sites by 0.1. Most hardly moved, and a few by 1 eV or more. Those starts moved HSE06's vertical levels by 0.4 eV, and formation energies in both HSE06 and r²SCAN by 0.2, apart from two sites in Si₃N₄. Where we compared them, HSE06's gaps of such cells lay from about 1.5 eV under measured ones (SiO₂ and AlN) to about 1 over (Nb₂O₅), so whether a level near an edge is in a real film's gap isn't settled.", "check_against_measurements": "We found no measured level of an identified defect in an amorphous nitride. In HSE06, eleven vertical levels in amorphous oxides were 0.9 eV from measured absorption, photoemission and detrapping energies (root mean square), which misses our bar of 0.6, though an absorption also has the attraction that these leave out. The error in a change was 1.2 eV, against 2.1 for predicting none. HSE06's thermodynamic levels in two silicate glasses failed against redox potentials in melts: under 80% of pairs were in order, and changes were worse than predicting none. A melt compensates each charge and these cells don't, and the errors follow the defect's charge, by about 1 eV for each unit.", "definitions": "A level is the Fermi level at which two relaxed charges are equal in energy, whatever barrier lies between them. A vertical level keeps the atoms of its first charge, and has no attraction between electron and hole. Each method's edges are its own highest filled and lowest empty levels of the same cell with nothing added. They can be tail states, and they and the film's own traps can lie on the miscoordinated atoms that a fast quench leaves. U is the level at which a charge gains an electron less that at which it loses one. It is given only at sites where every carrier is on or beside the defect, and the spin on the Li changes in both steps with no bond between anions made or broken, so its mean needn't be the difference of the mean levels. A carrier counts as spread if under about half of it lies in a sphere of 15 atoms' volume. So small a cell can't hold a shallow, hydrogen-like state. A state with no unpaired electron is spin-restricted. Each method has its own state of each charge, which is the lowest that it found, except that one with a spread carrier has to be 0.7 eV lower to count, and one with a carrier trapped elsewhere 0.5 eV. Charges that weren't tried can be lower, as the film itself can trap further carriers. A bond is any contact within 0.45 Å of the covalent radii's sum that no third atom bridges at over 80°. Formation energies have the Fermi level at the method's own valence edge, and exchange atoms with bcc Li. They leave out what the glass itself gained, where undoing the defect shows a gain. If the Li held all the change, its formal valence would be the charge. An atom's spin or share is that in its Voronoi cell.", "charges_tried": ["+1", "0"], "site": "4 of 6", "place_angstrom": [7.39, 0.22, 0.99], "the_host_cells_atoms_by_number_of_bonds_in_r2scan": {"Al": {"3": 1, "4": 46, "5": 7}, "N": {"3": 2, "4": 48, "5": 4}}, "structure_before_relaxing_made_from_the_r2scan_host": {"lattice_angstrom": [[10.64, 0.032, 0.076], [0.032, 10.43, -0.013], [0.077, -0.012, 10.576]], "positions_angstrom": {"Al1": [0.08, 3.07, 1.51], "Al2": [3.07, 3.38, 2.06], "Al3": [7.61, 7.32, 9.14], "Al4": [1.9, 0.42, 2.37], "Al5": [6.91, 9.7, 7.5], "Al6": [1.07, 4.01, 9.24], "Al7": [3.05, 5.89, 10.3], "Al8": [10.5, 1.34, 9.67], "Al9": [6.31, 9.8, 10.33], "Al10": [8.02, 2.43, 0.24], "Al11": [1.27, 5.25, 1.97], "Al12": [1.9, 6.52, 4.48], "Al13": [4.07, 3.33, 9.37], "Al14": [9.0, 4.56, 8.73], "Al15": [5.57, 10.04, 2.49], "Al16": [0.2, 6.33, 6.88], "Al17": [3.34, 9.03, 0.44], "Al18": [6.84, 1.03, 5.59], "Al19": [6.19, 1.98, 8.67], "Al20": [9.83, 1.32, 5.18], "Al21": [0.32, 9.42, 4.92], "Al22": [7.14, 7.57, 1.67], "Al23": [8.48, 9.58, 3.5], "Al24": [8.55, 4.41, 5.58], "Al25": [6.03, 8.56, 4.52], "Al26": [3.07, 5.5, 7.19], "Al27": [9.64, 6.77, 3.81], "Al28": [3.93, 2.73, 6.53], "Al29": [3.9, 0.07, 8.43], "Al30": [5.58, 2.26, 0.91], "Al31": [10.1, 0.77, 2.19], "Al32": [7.27, 4.97, 2.44], "Al33": [9.98, 9.31, 7.76], "Al34": [0.58, 8.18, 1.86], "Al35": [7.62, 2.28, 3.06], "Al36": [5.61, 3.94, 4.78], "Al37": [4.65, 7.67, 8.6], "Al38": [6.13, 4.9, 7.8], "Al39": [1.31, 8.48, 9.44], "Al40": [6.55, 5.11, 10.47], "Al41": [1.56, 1.09, 7.09], "Al42": [4.76, 6.52, 5.56], "Al43": [9.36, 9.02, 0.22], "Al44": [3.12, 8.49, 3.56], "Al45": [0.72, 3.85, 6.39], "Al46": [4.42, 5.67, 2.53], "Al47": [8.21, 7.48, 5.93], "Al48": [4.45, 10.44, 5.56], "Al49": [2.36, 1.4, 10.29], "Al50": [4.65, 2.03, 3.53], "Al51": [9.65, 6.08, 0.57], "Al52": [1.67, 2.32, 4.13], "Al53": [2.36, 8.47, 6.65], "Al54": [8.63, 2.49, 7.47], "N55": [3.01, 5.25, 1.38], "N56": [9.71, 9.47, 2.03], "N57": [10.6, 0.18, 6.51], "N58": [4.95, 9.48, 0.95], "N59": [7.79, 4.22, 7.28], "N60": [4.72, 4.62, 6.38], "N61": [1.64, 5.47, 5.97], "N62": [10.68, 4.83, 8.02], "N63": [0.83, 1.36, 0.94], "N64": [3.75, 7.24, 6.98], "N65": [3.74, 6.7, 3.94], "N66": [1.8, 8.37, 4.89], "N67": [5.96, 6.11, 1.59], "N68": [8.29, 8.37, 7.62], "N69": [3.0, 1.65, 3.05], "N70": [4.53, 3.91, 3.27], "N71": [0.29, 4.58, 0.42], "N72": [9.78, 2.97, 5.95], "N73": [6.18, 9.81, 5.86], "N74": [5.14, 1.95, 5.31], "N75": [9.07, 2.22, 1.83], "N76": [2.22, 9.07, 2.0], "N77": [7.67, 8.48, 10.61], "N78": [9.43, 6.05, 5.59], "N79": [1.22, 3.64, 2.88], "N80": [6.49, 6.97, 5.33], "N81": [6.93, 3.66, 1.12], "N82": [2.08, 2.57, 5.98], "N83": [2.85, 4.7, 8.9], "N84": [5.98, 6.44, 8.87], "N85": [4.34, 1.9, 8.16], "N86": [7.38, 3.95, 4.11], "N87": [0.79, 7.99, 7.64], "N88": [1.35, 2.11, 8.81], "N89": [9.18, 2.68, 9.31], "N90": [6.01, 1.41, 2.54], "N91": [8.37, 5.76, 9.91], "N92": [7.35, 1.2, 7.38], "N93": [10.2, 10.01, 9.45], "N94": [0.72, 6.65, 3.0], "N95": [8.64, 6.3, 2.25], "N96": [5.84, 3.79, 9.25], "N97": [2.64, 10.11, 9.72], "N98": [5.47, 9.42, 8.65], "N99": [0.48, 0.73, 3.77], "N100": [3.13, 7.59, 9.82], "N101": [10.71, 7.64, 0.24], "N102": [6.7, 1.21, 10.29], "N103": [3.04, 10.24, 6.79], "N104": [3.68, 2.52, 0.43], "N105": [9.35, 8.5, 4.69], "N106": [8.22, 0.94, 4.32], "N107": [6.93, 8.87, 2.96], "N108": [4.47, 9.58, 3.95], "Li109": [7.39, 0.22, 0.99]}}, "gap_in_hse06_ev": 3.6, "gap_in_r2scan_ev": 2.86, "levels": [{"charges": "+1/0", "above_valence_edge_in_hse06_ev": 3.44, "below_conduction_edge_in_hse06_ev": 0.17, "above_valence_edge_in_r2scan_ev": 2.78, "notes_on_hse06": ["Here a carrier lies mainly on the film's atoms beyond the defect's first neighbours at charge 0, in a trap that the film has anyway or that the defect made."]}], "states_in_hse06": [{"charge": "+1", "unpaired_electrons": 0, "lowest_of_the_charges_tried_at_fermi_levels": "below 3.44 eV", "formation_energy_in_r2scan_ev": -1.3, "correction_included_in_hse06_ev": 0.25, "bonds_of_the_added_Li": "N at 2.13, N at 2.22, N at 2.38, N at 2.40, Al at 2.43, Al at 2.71, Al at 2.73 Å", "unpaired_electrons_tried_in_either_method": [0], "starts": {"HSE06": 1, "r²SCAN": 7}, "largest_force_ev_per_angstrom": 0.04, "relaxed_positions_of_atoms_that_moved_over_0.15_angstrom": {"Li109": [7.59, 0.22, 1.41]}}, {"charge": "0", "unpaired_electrons": 1, "carriers": "some trapped elsewhere in the film", "lowest_of_the_charges_tried_at_fermi_levels": "above 3.44 eV", "formation_energy_in_r2scan_ev": 1.48, "bonds_of_the_added_Li": "N at 2.17, N at 2.31, N at 2.34, N at 2.35, N at 2.40, Al at 2.61, Al at 2.71 Å", "atoms_with_most_spin": [{"atom": "Al8", "spin": 0.19, "from_the_added_atom_angstrom": 3.7, "bonds": "N at 1.83, N at 1.92, N at 1.96, N at 2.24 Å"}, {"atom": "Al10", "spin": 0.12, "from_the_added_atom_angstrom": 2.6, "bonds": "N at 1.88, N at 1.89, N at 1.98, N at 2.00, Li at 2.61 Å"}, {"atom": "Li109", "spin": 0.11}], "other_minima": [{"uncorrected_energy_over_this_in_hse06_ev": 0.06, "unpaired_electrons": 1}], "unpaired_electrons_tried_in_either_method": [1], "starts": {"HSE06": 3, "r²SCAN": 12}, "largest_force_ev_per_angstrom": 0.041, "relaxed_positions_of_atoms_that_moved_over_0.15_angstrom": {"N75": [9.11, 2.34, 1.98], "N93": [10.36, 9.91, 9.38], "Li109": [7.61, 0.07, 1.32]}}]}